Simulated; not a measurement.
{"formula": "LaNiGa", "space_group": "P2_1/c", "property": "plasma frequency and Fermi velocity", "method": {"name": "r²SCAN", "program": "The DFT code and BoltzTraP2 26.3.1", "known_error": "In our tests on 28 metals, its plasma frequencies missed the measured ones by 13% in the median and were mostly too high, most of all in the magnets Fe and FeSn, at 1.7 and 2.6 times the measured."}, "notes": ["BoltzTraP2 interpolated the bands from 1728 irreducible k-points. The sums over the Fermi surface are at 300 K, without spin–orbit coupling. The plasma frequency is Drude's, unscreened. All electrons are taken to have one mean free path λ, which isn't calculated. Correlations that make electrons heavier are left out."], "caution": "The crystal's structure or ground state is in some doubt; see the notes after the results.", "values": {"plasma_frequency_eV": 2.2, "rms_fermi_velocity_1e5_m_per_s": 2.95, "resistivity_times_mean_free_path_1e-16_ohm_m2": 31.7, "lowest_plasma_frequency_eV": 1.88, "highest_plasma_frequency_eV": 2.68, "resistivity_times_mean_free_path_along_best_axis_1e-16_ohm_m2": 23.0, "resistivity_times_mean_free_path_along_worst_axis_1e-16_ohm_m2": 40.6}, "structure": {"cell": {"a": 5.987, "b": 6.379, "c": 7.963, "beta": 124.98}, "sites": [["La", "4e", 0.2043, 0.1395, 0.4104], ["Ni", "4e", 0.3672, 0.6087, 0.3338], ["Ga", "4e", 0.2749, 0.6334, 0.5879]], "relaxed_in": "r²SCAN", "starting_structure": "a calculated one from the Materials Project"}, "ground_state": {"method": "r²SCAN", "program": "dft", "energy_above_hull_meV_per_atom": 0, "magnetic_order": "none"}, "notes_on_the_results": {"notes": ["The plasma frequency is 2.68 eV at 23° from c, 1.96 at 23° from the normal to the bc plane and 1.88 along b, with a root mean square of 2.20.", "The resistivity times λ is 23.0 × 10⁻¹⁶ Ω m² at 20° from c, 37.6 at 20° from the normal to the bc plane and 40.6 along b, with a harmonic mean of 31.7.", "The remaining notes are on the crystal's structure and ground state.", "Learned potentials relaxed some other structures of this formula and put them higher, and DFT didn't calculate them, so one may still be lower."]}, "run_times": {"this_property": ["r²SCAN single point with band energies, 8 runs (12 atoms, 180 k-points): from 24 s (bands at 87 k-points) to 52 s (bands at 864 k-points) on 16 vCPUs (AMD EPYC), summing to 4.5 min.", "BoltzTraP2, band interpolation and Boltzmann transport, 4 runs (12 atoms, 8 bands): from 3 s (87 irreducible k-points) to 12 s (1,728 irreducible k-points) on 4 vCPUs (AMD EPYC), summing to 21 s.", "Together these used 73 vCPU-minutes."]}}